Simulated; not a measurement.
{"formula": "CsAcTa2O7", "space_group": "P4/mmm", "property": "electric field gradients and quadrupole couplings", "method": {"name": "r²SCAN", "program": "dft", "known_error": "In our tests on 74 crystals, 83 quadrupole couplings of various elements lay typically 10% from the measured ones, and within 25% four times in five, though small ones can be far off."}, "notes": ["The gradients are for atoms at rest. Vzz is the tensor's principal value of largest size. A coupling is the size of eQVzz/h, for the isotope's tabulated quadrupole moment Q (Stone, IAEA, INDC(NDS)-0833, 2021). A site's number counts its element's sites in the structure's order.", "Spin–orbit coupling is left out, which can move the gradients at and beside Ta. In our tests it moved some heavy elements' by next to nothing, and Bi's in Bi₂Se₃ by over half.", "We haven't compared a gradient at Ac with measurement, so the known error doesn't cover it.", "The remaining notes are on the crystal's structure and ground state.", "The gap in r²SCAN is typically 20 to 30% too narrow, by our tests."], "caution": "Some of these results are doubtful; see the notes after them.", "values": {"sites": {"Cs": {"Vzz_1e21_V_per_m2": 2.31, "asymmetry": 0.0, "isotope": "133Cs", "quadrupole_coupling_size_MHz": 0.192, "highest_NQR_line_MHz": 0.041}, "Ac": {"Vzz_1e21_V_per_m2": 7.54, "asymmetry": 0.0}, "Ta": {"Vzz_1e21_V_per_m2": -7.18, "asymmetry": 0.0, "isotope": "181Ta", "quadrupole_coupling_size_MHz": 550, "highest_NQR_line_MHz": 118}, "O1": {"Vzz_1e21_V_per_m2": 1.47, "asymmetry": 0.0, "Vzz_axis": "along c (towards a neighbouring Ta)", "isotope": "17O", "quadrupole_coupling_size_MHz": 0.907, "highest_NQR_line_MHz": 0.272}, "O2": {"Vzz_1e21_V_per_m2": -4.18, "asymmetry": 0.0, "Vzz_axis": "along c (towards a neighbouring Ta)", "isotope": "17O", "quadrupole_coupling_size_MHz": 2.59, "highest_NQR_line_MHz": 0.776}, "O3": {"Vzz_1e21_V_per_m2": 2.92, "asymmetry": 0.85, "Vzz_axis": "at right angles to c (towards a neighbouring Ta)", "isotope": "17O", "quadrupole_coupling_size_MHz": 1.81, "highest_NQR_line_MHz": 0.49}}}, "structure": {"cell": {"a": 3.916, "c": 11.51}, "sites": [["Cs", "1a", 0, 0, 0], ["Ac", "1b", 0, 0, 0.5], ["Ta", "2h", 0.5, 0.5, 0.2969], ["O", "1d", 0.5, 0.5, 0.5], ["O", "2h", 0.5, 0.5, 0.1426], ["O", "4i", 0, 0.5, 0.3322]], "relaxed_in": "r²SCAN", "starting_structure": "a calculated one from the Alexandria database"}, "ground_state": {"method": "r²SCAN", "program": "dft", "energy_above_hull_meV_per_atom": 0, "magnetic_order": "none"}, "notes_on_the_results": {"notes": ["By Löwdin's projections, O1's p orbital along the axis of Vzz holds 1.66 electrons, and the two across it 1.67 each on average; O2's p orbital along the axis of Vzz holds 1.63 electrons, and the two across it 1.58 each on average; O3's p orbital along the axis of Vzz holds 1.60 electrons, and the two across it 1.68 each on average. These counts move charge from anions to cations, so they compare only between sites with like neighbours, and to about 0.03 electron. In our tests an imbalance of under 0.2 electron followed the gradient poorly.", "Where the asymmetry is near 1, Vzz's sign and axis say little."]}, "run_times": {"this_property": ["r²SCAN single point with electric field gradients (11 atoms, 200 k-points): 19 s on 4 vCPUs (Intel Xeon).", "r²SCAN single point (11 atoms, 200 k-points): 22 s on 4 vCPUs (Intel Xeon).", "Together these used 2.7 vCPU-minutes."]}}